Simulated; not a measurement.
{"material": "amorphous Ti₆₀Si₂₀La₁₄Hf₆ oxide", "nominal_atomic_percent": {"Hf": 2.05, "La": 4.78, "O": 65.87, "Si": 6.83, "Ti": 20.48}, "how_its_cells_were_made": "The learned potential PET-MAD-S 1.6 cooled 6 melts of about 99 atoms (starting temperature 2900 to 3600 K) at 64 to 79 K/ps, with its pressure corrected to DFT's, to 45% of their starting temperature, and then to 300 K in a few ps. VASP, in r²SCAN+rVV10 without spin, then relaxed each glass's atoms and volume at 0 K. Springs kept the hot anions from pairing. So fast a quench leaves more disorder than a real glass has, and the composition may really crystallise or unmix.", "cell": "Number 5 of 6. One cell's values scatter about the glass's.", "atoms_in_the_cell": {"Hf": 2, "La": 6, "O": 67, "Si": 7, "Ti": 20}, "structure": {"method": "A learned potential's quench, last relaxed in r²SCAN+rVV10 by our DFT code.", "cubic_cell_side_angstrom": 10.805, "positions_angstrom": {"Hf": [[10.79, 3.52, 9.83], [4.38, 3.94, 2.18]], "La": [[5.33, 9.46, 6.09], [10.02, 7.55, 9.83], [5.32, 2.92, 6.11], [8.0, 8.89, 2.72], [5.57, 8.16, 10.39], [7.99, 6.38, 5.99]], "O": [[9.11, 7.19, 3.95], [9.29, 0.47, 6.91], [5.28, 0.84, 1.35], [4.14, 5.38, 5.65], [8.85, 8.09, 7.63], [3.12, 0.32, 3.1], [3.08, 8.27, 9.41], [0.92, 9.17, 10.76], [2.9, 2.38, 1.65], [5.43, 3.79, 8.53], [9.26, 0.15, 3.66], [0.48, 4.77, 8.25], [5.04, 5.87, 9.95], [3.39, 8.66, 1.07], [5.94, 9.79, 8.6], [2.45, 0.56, 10.43], [10.41, 1.62, 10.75], [1.57, 8.97, 3.11], [5.28, 5.46, 2.98], [9.62, 10.06, 9.4], [4.57, 1.2, 9.27], [3.26, 4.86, 0.61], [7.08, 4.29, 4.87], [8.19, 1.53, 1.22], [9.45, 2.62, 8.56], [6.4, 1.15, 7.21], [4.43, 2.69, 3.76], [6.26, 7.42, 4.63], [0.68, 8.56, 7.96], [0.84, 0.74, 1.96], [2.01, 3.05, 9.25], [9.64, 2.69, 3.25], [8.96, 7.25, 1.16], [2.35, 9.34, 5.73], [7.37, 4.03, 10.57], [1.37, 6.88, 5.15], [8.06, 4.9, 7.75], [9.04, 2.51, 5.68], [10.29, 9.26, 5.57], [0.72, 3.88, 0.9], [9.55, 10.25, 1.26], [7.05, 1.16, 9.82], [0.32, 6.04, 2.58], [3.25, 5.25, 8.03], [7.48, 9.84, 5.27], [0.43, 2.53, 6.64], [4.66, 0.72, 5.35], [5.87, 6.28, 7.46], [4.88, 3.11, 0.19], [1.37, 2.29, 3.96], [7.31, 9.51, 0.34], [6.95, 1.6, 4.18], [9.95, 4.87, 4.67], [3.12, 2.43, 7.13], [3.79, 7.45, 3.65], [5.1, 9.77, 3.51], [0.95, 0.53, 8.46], [6.02, 7.7, 1.99], [3.37, 10.41, 7.71], [1.49, 6.78, 0.16], [7.46, 6.58, 10.0], [2.62, 4.85, 3.0], [6.49, 3.29, 2.19], [8.56, 4.99, 2.49], [9.75, 5.21, 10.46], [1.64, 4.36, 5.54], [3.78, 7.66, 6.96]], "Si": [[2.04, 1.49, 2.73], [9.72, 2.04, 7.13], [6.01, 0.6, 8.67], [4.3, 6.14, 7.09], [5.38, 7.02, 3.33], [9.74, 5.83, 3.34], [2.22, 8.22, 10.78]], "Ti": [[6.78, 5.08, 8.89], [2.47, 8.86, 7.63], [9.86, 1.11, 2.14], [2.72, 1.2, 8.42], [7.77, 3.36, 3.58], [6.78, 2.5, 0.5], [9.92, 9.46, 7.35], [3.35, 9.16, 2.87], [0.59, 0.17, 10.23], [1.56, 5.3, 1.4], [8.31, 5.65, 0.65], [5.01, 0.88, 3.64], [2.59, 5.68, 4.62], [8.42, 10.77, 10.67], [4.04, 4.49, 9.71], [3.97, 1.43, 0.34], [8.28, 0.58, 5.12], [1.02, 8.63, 4.81], [0.03, 3.21, 4.83], [1.79, 3.92, 7.41]]}}, "density": {"method": "The volume that VASP's r²SCAN+rVV10 gave after the learned potential's quench.", "known_error": "It was 4% from the measured density (root mean square) in 45 oxide glasses and dense films.", "g_per_cm3": 4.5}, "thermal_conductivity": {"method": "Calculated by the harmonic theory of Allen and Feldman, in r²SCAN+rVV10 without spin, by our plane-wave PAW DFT code. That relaxed the cell's atoms again at its volume, to 0.003 eV/Å, and found its force constants by perturbation theory, at 500 eV and Γ. They were interpolated to 4×4×4 wavevectors, with the long-ranged forces of the Born charges. A mode's diffusivity sums its couplings to the others by the heat flux, and we gave that sum's delta function a Gaussian's standard deviation of 1.2 meV, which is four spacings of the lower half of the modes. The modes have Bose–Einstein statistics, and the structure is frozen at every temperature. Anharmonicity, the long free paths of sound waves, any electrons' heat and a film's interfaces are left out.", "known_error": "It usually reads low, and it failed its check on films. For about 55 bulk oxide glasses at room temperature, it gave a median 0.8 of the measured value, and 0.65 to 1.1 for eight in ten. About a quarter of those were measured as diffusivities, which we multiplied by our own heat capacities. For 19 oxide and nitride films the median was 0.8 too, but that range was 0.5 to 1.6, and it predicted the changes between one laboratory's films no better than assuming none. In–Zn and In–Ga–Zn oxides read 0.45 to 0.75, and no oxide of Hf or Zr could be checked. Other temperatures are nearly unchecked, and the cold values can be much lower still, as Si₃N₄'s was at 100 K.", "at_300_k_w_per_m_k": 0.884, "along_x_y_and_z_at_300_k_w_per_m_k": [0.855, 0.824, 0.973], "by_temperature_w_per_m_k": {"100 K": 0.42, "150 K": 0.596, "200 K": 0.723, "250 K": 0.816, "300 K": 0.884, "400 K": 0.972, "500 K": 1.02, "600 K": 1.05}}, "dielectric_response": {"method": "Perturbation theory in r²SCAN+rVV10 by our DFT code, on a shifted 2×2×2 mesh, with the ions' part from the harmonic modes at Γ. One soft mode can dominate that part in a cell.", "known_error": "These weren't themselves checked against measurements. In 356 oxide cells both constants were a median 2% above those of a method in VASP, whose static constant erred by about 25% against measured oxides. That one was 1.6 to 1.8 times too high for five of nine films with much La or Zr, and only 0.4 to 0.6 of the four highest measured constants, those of Nb₂O₅, SrTa₂O₆, LaLuO₃ and a bismuth borate.", "electronic_dielectric_constant": 4.36, "static_dielectric_constant": 19.8, "mean_born_charges_e": {"Hf": 5.1, "La": 4.44, "O": -2.34, "Si": 3.72, "Ti": 4.69}}, "run_times": ["r²SCAN+rVV10 relaxation, perturbation theory with a field and Allen–Feldman sums in our DFT code (102 atoms): 589 s on 16 vCPUs (AMD EPYC)."]}